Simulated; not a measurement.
{"formula": "Cu3Ta7O19", "space_group": "P6_3/m", "property": "large polarons", "method": {"name": "r²SCAN, by Fröhlich's model and Feynman's solution of it, from the band masses, the Born charges and the vibrations at Γ", "program": "dft", "known_error": "In our tests on six simple semiconductors and halides, the electrons' coupling lay within 20% of the value that follows from measurements in five (listed by Devreese, arXiv:cond-mat/0004497) and was half of it in CuCl (whose measured phonon we took from memory), and holes, edges of d or f bands and compounds of Pb, Bi or Po weren't tested."}, "notes": ["Spin–orbit coupling is left out. Where an edge is made of the levels of Ta, other than s levels, it can change that carrier's mass severalfold, and the other values change with the mass.", "Masses are in electron masses, at the polar phonons' energy from each band edge, and α is the Fröhlich coupling. The model leaves out short-range forces, which can trap a carrier whatever its α.", "The remaining notes are on the crystal's structure and ground state.", "r²SCAN binds monovalent Cu in oxides too weakly against divalent Cu and the metal, by about 0.1 eV for each Cu atom in our test against measurement. So it makes Cu₂O unstable against CuO and Cu, though the real one is stable.", "r²SCAN puts Cu's and Ag's filled d levels too high, so such a compound's gap is typically 0.8 to 1.5 eV too narrow, and can close."], "caution": "Some of these results are doubtful; see the notes after them.", "structure": {"cell": {"a": 6.229, "c": 20.213}, "sites": [["Cu", "6g", 0.5, 0, 0], ["Ta", "2b", 0, 0, 0], ["Ta", "12i", 0.0295, 0.3354, 0.1566], ["O", "4e", 0, 0, 0.1623], ["O", "4f", "1/3", "2/3", 0.1376], ["O", "6h", 0.0749, 0.362, 0.25], ["O", "12i", 0.029, 0.2773, 0.0563], ["O", "12i", 0.0855, 0.4196, 0.6543]], "relaxed_in": "r²SCAN", "starting_structure": "a calculated one from the Materials Project"}, "values": {"electron_frohlich_coupling": 1.94, "electron_polaron_binding_meV": 133, "electron_polaron_mass_m_e": 1.2, "hole_frohlich_coupling": 3.67, "hole_polaron_binding_meV": 259, "hole_polaron_mass_m_e": 9.8, "mean_longitudinal_polar_phonon_meV": 67}, "ground_state": {"method": "r²SCAN", "program": "dft", "energy_above_hull_meV_per_atom": 20, "magnetic_order": "none"}, "notes_on_the_results": {"notes": ["ε∞ is 6.07 and ε₀ is 56.7, and 1/ε∞ − 1/ε₀, as a mean over directions, is 0.145. The longitudinal polar modes that screen most lie between 37 and 116 meV. One mean stands for them only roughly.", "Electrons, at M: the conductivity mass is 0.76, and α uses ⟨√m⟩² = 0.81. Summed over the polar modes, α is 1.94, and with a mean phonon of 67 meV the length √(ħ/2mω) is 8.4 Å. The polaron is bound by 133 meV, and its mass is 1.2. With the band's anisotropy, the coupling adds to the polaron's mass, to first order, as α = 2.20 would in a round band. By direction and band, the masses run from about 0.44 to 2.0 or more, so one mass stands for them only roughly.", "Holes, at Γ: the conductivity mass is 4.2, and α uses ⟨√m⟩² = 2.9, over 2 bands. Summed over the polar modes, α is 3.67, and with a mean phonon of 67 meV the length √(ħ/2mω) is 4.5 Å. The polaron is bound by 259 meV, and its mass is 9.8. The bands' mixing, which is left out, would make the polaron heavier. So heavy a carrier, with so short a length, may really be a small polaron, which this model doesn't describe. The band is no ellipsoid, and by a rough estimate its warping could change the polaron's mass by a tenth to a fifth.", "Each band within 0.12 eV of an edge is calculated out to 0.4 Å⁻¹ from it, and interpolated smoothly between the calculated directions. The conductivity mass is from the carriers' mean squared speed in those bands, by Boltzmann's weights. Their kT is set to two fifths of the phonons' energy, so that a parabolic band's current would be carried at that energy.", "For the coupling and the range of masses, a band is taken as a parabola in each direction, which understates α and the polaron's mass where it flattens further out. Where it doesn't reach the phonons' energy, the parabola is fitted where it comes nearest to that, and is rough. In the coupling, a split-off band counts by its Boltzmann factor at 300 K, or is left out if it's over 0.04 eV away and flat in some direction. A polaron's mass is the conductivity mass times the factor that Feynman's whole solution gives for the ellipsoid that best fits its band.", "The lowest vibration at Γ, at 13 cm⁻¹, is too near zero to tell whether the crystal would distort.", "With so narrow a calculated gap, ε∞ and a light band's mass can be far off, and the polarons' values with them."]}, "run_times": {"this_property": ["r²SCAN DFPT Γ-point phonons, permittivity and Born charges with their ground state (58 atoms, 50 k-points, further k-points of its own for the field's response): 13 min on 16 vCPUs (AMD EPYC).", "r²SCAN DFPT Γ-point phonons with their ground state (58 atoms, 147 k-points): 24 min on 16 vCPUs (AMD EPYC).", "r²SCAN single point with band energies, 2 runs (58 atoms, 32 k-points): 43 s (bands at 49 k-points) and 66 s (bands at 91 k-points) on 16 vCPUs (AMD EPYC).", "Together these used 11 vCPU-hours."]}}